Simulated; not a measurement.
{"formula": "Cu2GeS3", "space_group": "Fdd2", "property": "spin–orbit splittings at the band edges", "method": {"name": "r²SCAN with spin–orbit coupling", "program": "dft", "known_error": "In our tests on 11 semiconductors with no atom heavier than tellurium, r²SCAN's split-off energies were typically 5% under the measured ones (in Carrier and Wei, arXiv:cond-mat/0403409), while its gaps are usually too narrow, and its spin splittings have had only one test against measurement (Sakano et al., arXiv:1205.3005)."}, "notes": ["The bands, and so the gap, were made self-consistent with spin–orbit coupling, with no atom moved.", "The remaining notes are on the crystal's structure and ground state.", "r²SCAN puts Cu's and Ag's filled d levels too high, so such a compound's gap is typically 0.6 to 1.1 eV too narrow, and can close."], "caution": "Some of these results are doubtful; see the notes after them.", "values": {"r²SCAN_gap_without_the_coupling_eV": 0.25, "r²SCAN_gap_with_the_coupling_eV": 0.25, "valence_top_at": "Γ", "conduction_bottom_at": "Γ", "valence_spin_splitting_meV": 0, "valence_spin_splitting_coefficient_α_eV_Å": "under 0.05", "conduction_spin_splitting_meV": 0, "conduction_spin_splitting_coefficient_α_eV_Å": 0.1}, "measured": ["Measured on Cu2GeS3 (Cc): band gap 1.59 eV (exciton photoluminescence).", "Measured on Cu2GeS3 (Cc): band gap 1.65 eV (powder, 295 K, quantum-efficiency edge)."], "structure": {"cell": {"a": 7.46, "b": 22.419, "c": 10.493}, "sites": [["Cu", "8a", 0, 0, 0], ["Cu", "8a", 0, 0, 0.4964], ["Cu", "16b", 0.0048, 0.1687, 0.4957], ["Ge", "16b", 0.0166, 0.3321, 0.4968], ["S", "16b", 0.0001, 0.4159, 0.8758], ["S", "16b", -0.0018, 0.0827, 0.8687], ["S", "16b", 0.0027, 0.2474, 0.8731]], "relaxed_in": "r²SCAN", "starting_structure": "a calculated one from the Materials Project"}, "ground_state": {"method": "r²SCAN", "program": "dft", "energy_above_hull_meV_per_atom": 12, "magnetic_order": "none"}, "notes_on_the_results": {"notes": ["r²SCAN's gap with the coupling, 0.25 eV, is well under HSE06's with spin–orbit coupling, 1.04, which can make the spin splittings many times too large.", "Without the coupling, neither edge is a threefold level that lies clear of the other bands, so no split-off energy is given.", "Spins at the valence edge: the band's two branches lie within 1 meV of each other. Near Γ they have no splitting that is linear in k, or one with a coefficient under 0.05 eV Å. The fit gives about 0.020, which is too small to be resolved here.", "Spins at the conduction edge: the band's two branches lie within 1 meV of each other. Near Γ they part by 2αk, with a linear coefficient α of 0.10 eV Å along [0 1 0], 0.07 along [1 0 0], and next to nothing at right angles to both. The spins turn the opposite way to k as k goes round the point, in Dresselhaus's pattern. Their component along any one axis makes up at most 71% of their squared length, with each direction of k weighted by its splitting squared. Rashba's pattern makes up 4% of the spins' squared length, with the same weights."]}, "run_times": {"this_property": ["r²SCAN+SOC single point with band energies (24 atoms, 48 k-points, with a search for the band edges over many further k-points): 2.3 min on 16 vCPUs (AMD EPYC)."]}}